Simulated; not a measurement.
{"formula": "Ba5Ho8Mn4O21", "space_group": "I4/m", "property": "effective masses", "method": {"name": "r²SCAN+U without spin–orbit coupling or phonons, as the bare bands' conductivity masses, averaged over each edge's carriers at 300 K", "program": "Our DFT code and BoltzTraP2 26.3.1"}, "notes": ["A carrier's mass is the harmonic mean over directions.", "The distance to the next band is the least at one k-point, among the states within 0.1 eV of the edge.", "The masses are averaged over magnetic domains.", "Real 4f levels, which are left out, can lie within the gap, and then take the place of a band edge.", "The moments are held in their order, which a real crystal may have lost at 300 K. Another order, even of nearly the same energy, can halve or double a heavy mass.", "These masses can depend strongly on the U, and with the same U two codes differed by a quarter in one of our tests. Real carriers in such a crystal may hop as small polarons, which are left out.", "The remaining notes are on the crystal's structure and ground state.", "Ho is calculated as trivalent, with its 4f electrons held in the core, so their moment and levels are left out. Its PAW file is pslibrary's, regenerated with an added f projector that was set by agreement with VASP.", "In our tests on oxides of divalent Mn or Ni, the gap in r²SCAN with a U was mostly too narrow, by up to 1.8 eV.", "r²SCAN+U can choose the wrong magnetic order, or give one to a crystal that really has none."], "caution": "Some of these results are doubtful; see the notes after them.", "structure": {"cell": {"a": 13.805, "c": 5.724}, "sites": [["Ba", "2a", 0, 0, 0], ["Ba", "8h", 0.1396, 0.4649, 0], ["Ho", "8h", 0.1699, 0.7521, 0], ["Ho", "8h", 0.3583, 0.5887, 0], ["Mn", "8h", 0.04, 0.2485, 0], ["O", "2b", 0, 0, 0.5], ["O", "8h", 0.0395, 0.6278, 0], ["O", "16i", 0.0489, 0.8227, 0.252], ["O", "16i", 0.1493, 0.2568, 0.2513]], "relaxed_in": "r²SCAN+U (U = 1.7 eV on Mn)", "starting_structure": "a measured one from the Crystallography Open Database"}, "values": {"electron_mass_mₑ": 3.5, "electron_masses_by_direction_mₑ": {"in the ab plane": 13, "along c": 1.4}, "electron_density_of_states_mass_mₑ": 4.7, "effective_density_of_conduction_states_at_300_K_per_cm3": 2.6e+20, "distance_to_the_next_conduction_band_of_its_spin_eV": 0.24, "hole_mass_mₑ": 28, "hole_masses_by_direction_mₑ": {"in the ab plane": 37, "along c": 19}, "hole_density_of_states_mass_mₑ": 17, "effective_density_of_valence_states_at_300_K_per_cm3": 1.7e+21, "distance_to_the_next_valence_band_of_its_spin_eV": 0.0}, "ground_state": {"method": "r²SCAN+U", "program": "our DFT code", "energy_above_hull_meV_per_atom": 0, "magnetic_order_without_4f_moments": "antiferromagnetic"}, "notes_on_the_results": {"notes": ["The magnetic cell is twice as large as the crystal's primitive cell. That folds the bands, so the next band can be the same one, brought from another wavevector.", "The remaining notes are on the crystal's structure and ground state.", "In rougher runs, whose k-points may differ, another magnetic order lies only 2.2 meV per Mn above the one that is given, and has a gap in r²SCAN+U that is about 0.3 eV narrower."], "on_the_method": {"known_error": "We have no test on magnets or on bands as narrow as its electrons' and holes', whose masses depend strongly on the functional and the U, and whose real carriers often hop as small polarons."}}, "run_times": {"this_property": ["Our DFT code, r²SCAN+U single point with band energies, 10 runs (76 atoms, 48 k-points, spin-polarised): from 2.9 min (bands at 1 k-point) to 13 min (bands at 160 k-points) on 16 vCPUs (AMD EPYC), summing to 82 min.", "BoltzTraP2, band interpolation and Boltzmann transport (76 atoms, 12 bands, 547 irreducible k-points): 12 s on 4 vCPUs (AMD EPYC).", "Together these used 22 vCPU-hours."]}}